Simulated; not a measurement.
{"property": "capture of carriers at a defect's level", "host": "monoclinic HfO₂", "formula": "HfO2", "space_group": "P2_1/c", "defect": "a vacancy of O next to an interstitial H", "symbol": "v_O–H_i", "level": "(+1/0)", "lies_on": "site 2 of O's 2 kinds (3 Hf at a mean 2.08 Å in the crystal)", "series": ["Capture at the levels of v_O–H_i in monoclinic HfO₂", "Capture at the (+1/0) level of v_O in monoclinic HfO₂, alone and with a neighbouring defect", "Capture at the (+1/0) level of H_i in monoclinic HfO₂, alone and with a neighbouring defect"], "method": "Every value is calculated by DFT, and not measured, in our plane-wave PAW DFT code. Each is under its method's name: the screened hybrid HSE06; DD-r²SCAN, which is r²SCAN with a share of 1/ε∞ = 0.22 of unscreened exact exchange; the middle-range hybrid HISS; or plain r²SCAN, whose gap is too narrow. The cell has 144 sites, on r²SCAN's lattice, with one mean-value k-point and smooth cutoffs centred on 510 eV (HSE06 and HISS) and 540 eV (DD-r²SCAN and r²SCAN). Each charge's start came from a search of many sites, shapes and spins in r²SCAN and HSE06, on an earlier build. HSE06 relaxed those starts. To find two states that a downhill path joins, one charge's structure is then given the other charge and relaxed. Each method relaxed both states at those spins, and followed each along the line through the minima, with closed shells kept unpolarised. Lower electronic states were searched for at both minima's structures, and not at the other points. The points take a looser SCF tolerance than the default, which moved a test's energy by under 0.2 meV. Where the carrier leaves its orbital on the defect, the difference of the two curves is extended as a straight line. Levels have Kumagai and Oba's correction (Phys. Rev. B 89, 195205), and count from that method's own band edges. The ions beyond the cell are added, as a second vibration that a point charge displaces, to the relaxation energies, Huang–Rhys factors, light, barriers and cross-sections. Cross-sections follow Alkauskas, Yan and Van de Walle (Phys. Rev. B 90, 075202), on each method's anharmonic curves. All take HSE06's electron–phonon coupling with the bands within 26 meV of the edge, uncorrected for the cell's charge, and a point charge's Sommerfeld factor at HSE06's harmonic mean mass. That analysis is by our own code. There is no spin–orbit coupling, dispersion term, vibrational entropy or narrowing of the gap by vibrations.", "lab_check": {"result": "This kind missed most of the marks that were set before it was compared with measurements. Only its levels passed. The figures are HSE06's, mostly for Si, Ge and GaN, and no gate oxide or silicon nitride was checked.", "levels": "Passed in HSE06 and DD-r²SCAN, and missed in the other two. 55 of 57 were found, and missed by 0.13 eV on average (10% of the gap), and by up to 0.67. DD-r²SCAN's missed by 0.13, HISS's by 0.18 and r²SCAN's by 0.28. Differences within a host missed by 0.14 eV, which is 90% of their mean size, though those over 0.2 eV had the right sign in 93% of pairs. The only three in oxides (Ga₂O₃ and ZnO) were all about 0.4 eV too shallow (34 to 71% of their depth). HSE06's gaps of GaN and AlN are 8% too narrow, and the other hybrids' 5 to 16% too wide. Oxides' gaps may be further off.", "relaxation_energies": "Missed. 20 were too large by 0.17 eV on average (53% of the measured mean), as an offset and not a factor, and the other hybrids' were larger still. In GaN about 0.07 eV of that comes from how the measured ones are defined. Changes within a host were good to 28%, and those over 0.1 eV had the right sign in 96% of pairs. Ten phonon energies were 37% too low, largely as they leave out the ions beyond the cell.", "light": "Missed. All 16 energies were too low, by 0.45 eV on average (17%; DD-r²SCAN's missed by 12% and HISS's by 11%) and by up to 1.3 in ZnO, though changes over 0.2 eV within a host all had the right sign. Ten widths in GaN were within 11% on average, but their order was unreliable.", "cross_sections": "Missed badly. 30 of 44 got a value. The 16 that release under three times their relaxation energy were off by a median factor of 10, and by up to 10⁵. The other 14 were off by a median factor of about 6,000, and by up to 10¹⁰ or more, nearly all too low, as were all 7 at attractive centres.", "barriers": "Missed. The cross-sections' own had a value for only 11, which missed by 0.02 eV on average, or as much as their size. Of the 16 classical barriers on the curves, 8 were under 0.1 eV, and the rest were 0.12 to 2.3 eV. So a high barrier or a small cross-section here doesn't show that the real capture is slow."}, "known_error": "A random sample, of 69 levels of 25 defects, was repeated in HSE06 in a cell about twice as large, at one k-point. In gaps over 2 eV the levels moved by 0.3% of the gap on average, the relaxation energies by 1.5% of their mean and the barriers by 5% of theirs. In narrower gaps those were 1.3%, 7% and 27%, the last mostly in a few cases. Cross-sections typically moved under twofold, but at worst by over 10⁵ (in Ge). By the later, fuller set of those repeats, about one in nine distances between the minima, and one in seven Huang–Rhys factors, moved by 10% or more. Searching 26 crossings in all coordinates changed their barriers by about 20% of their mean, and lowered 5 by over 0.1 eV. In a small cell, VASP's HSE06 repeated 172 sums of the two relaxation energies to 0.3% of their mean in the wider gaps, and to 0.5% in the narrower. In one more it ended in another electronic state, and was 55% higher. A barrier that rests on an extended curve is rough. Searching 61 defects again, with three times the random moves, found a lower state at 7 of their 183 stable charges (4%).", "definitions": "Q is the mass-weighted distance along the straight line from the higher charge's minimum (x = 0) to the lower's (x = 1). A charge's relaxation energy is its energy at the other's structure above its own minimum. Its phonon energy is from the cell's curvature along Q about that minimum, and its Huang–Rhys factor counts the phonons in its relaxation. A barrier on the curves is the least classical energy at which the two states meet, with the carrier at its band's edge. Tunnelling or a crossing off the line can make a real activation energy far lower, and a repulsive centre's field adds to it. Marcus's is (released − λ)²/4λ, for the mean relaxation energy λ, where the two are within twofold. A capture is inverted if it releases more than the final charge's relaxation energy. Light's energies are vertical ones, between the level and that band's edge. They're given where they lie in the gap and both charges keep the carrier on the defect, and don't show that it glows. A width is at half height, for a Gaussian. It takes one vibration along the line for all those in the cell, and so is narrower than they would give wherever soft and stiff ones both take part. A cross-section is for direct capture by many phonons alone, into one final structure, and is the coefficient over √(3kT/m), with the density-of-states mass. It leaves out capture through excited or hydrogen-like states, other vibrations, Auger capture and light, so a real one can be far larger. The carrier is taken to be in its band, though many oxides trap holes by themselves. A host's atom between the sites, with an empty site beside it, has sometimes just swung aside by about 1 Å, with its bonds whole. A small v is a vacancy.", "notes_with_values_in_HSE06_unless_they_name_another_method": ["In this host HSE06 traps a hole with no defect, about 0.11 eV from its band's edge. So a defect binds one only by as much as its level is deeper than that.", "Some of these results are doubtful; see the notes after them."], "band_gap_eV": {"HSE06": 5.72, "DD-r²SCAN": 6.58, "HISS": 6.58, "r²SCAN": 4.59}, "level_above_valence_band_eV": {"HSE06": 5.29, "DD-r²SCAN": 5.79, "HISS": 6.03, "r²SCAN": 4.44}, "distance_between_the_minima_u½Å": {"HSE06": 2.35, "DD-r²SCAN": 2.43, "HISS": 2.37, "r²SCAN": 2.21}, "longest_move_of_an_atom_Å": {"HSE06": 0.13, "DD-r²SCAN": 0.14, "HISS": 0.13, "r²SCAN": 0.13}, "part_of_each_relaxation_energy_from_ions_beyond_the_cell_eV": 0.28, "states": [{"charge": 1, "net_spin_μB": 0, "structure_in_HSE06": "One H lies on a 3-fold site of O, with 3 Hf at 2.10 to 2.19 Å and 2 O at 2.43 to 2.47 Å.", "relaxation_energy_eV": {"HSE06": 0.96, "DD-r²SCAN": 1.03, "HISS": 1.03, "r²SCAN": 0.86}, "phonon_energy_meV": {"HSE06": 32, "DD-r²SCAN": 32, "HISS": 33, "r²SCAN": 31}, "Huang_Rhys_factor": {"HSE06": 25.0, "DD-r²SCAN": 26.0, "HISS": 26.0, "r²SCAN": 22.0}}, {"charge": 0, "net_spin_μB": 1, "structure_in_HSE06": "One H lies on a 3-fold site of O, with 3 Hf at 2.09 to 2.16 Å and 1 O at 2.46 Å.", "relaxation_is_a_rough_one_from_an_extended_curve_in": "HSE06, DD-r²SCAN, HISS and r²SCAN", "relaxation_energy_eV": {"HSE06": 0.76, "DD-r²SCAN": 0.85, "HISS": 0.87, "r²SCAN": 0.66}, "phonon_energy_meV": {"HSE06": 29, "DD-r²SCAN": 30, "HISS": 31, "r²SCAN": 27}, "Huang_Rhys_factor": {"HSE06": 20.0, "DD-r²SCAN": 22.0, "HISS": 22.0, "r²SCAN": 17.0}}], "electron_capture": {"reaction": "v_O–H_i(+1) + e⁻ → v_O–H_i(0)", "centre": "attractive", "energy_released_eV": {"HSE06": 0.43, "DD-r²SCAN": 0.79, "HISS": 0.55, "r²SCAN": 0.14}, "barrier_rests_on_an_extended_curve_in": "HSE06, DD-r²SCAN, HISS and r²SCAN", "barrier_on_the_curves_eV": {"HSE06": 0.04, "DD-r²SCAN": 0.0, "HISS": 0.03}, "Marcus's_barrier_eV": {"HSE06": 0.05, "DD-r²SCAN": 0.01, "HISS": 0.04, "r²SCAN": 0.13}, "absorbed_light_that_frees_the_carrier_eV": {"HSE06": 1.39, "DD-r²SCAN": 1.81, "HISS": 1.58, "r²SCAN": 1.01}, "doubts_on_the_cross_section": "An attractive centre often captures much faster through its hydrogen-like states. A value over 2.7e-14 cm² passes what s-wave scattering allows at 300 K, so it only shows that the capture is very fast.", "direct_multiphonon_cross_section_at_300_K_cm²": {"HSE06": 9.3e-15, "DD-r²SCAN": 4.3e-14, "HISS": 1.2e-14, "r²SCAN": 5.8e-16}, "its_range_among_the_hybrids_in_decades": 0.7, "in_HSE06": {"coupling_eV_per_u½Å": 0.015, "coupling_taken_at": "v_O–H_i(0)", "Sommerfeld_factor_at_300_K": 10.0, "coefficient_at_300_K_cm³_per_s": 8.7e-08, "cross_section_cm²": {"150 K": 1.6e-14, "450 K": 7.1e-15}, "its_activation_energy_near_300_K_eV": -0.02}}, "hole_capture": {"reaction": "v_O–H_i(0) + h⁺ → v_O–H_i(+1)", "centre": "neutral", "energy_released_eV": {"HSE06": 5.29, "DD-r²SCAN": 5.79, "HISS": 6.03, "r²SCAN": 4.44}, "barrier_on_the_curves_eV": {"HSE06": "over 2.5", "DD-r²SCAN": "over 2.5", "HISS": "over 2.5", "r²SCAN": "over 2.5"}, "Marcus's_barrier_eV": {"HSE06": "over 2.5", "DD-r²SCAN": "over 2.5", "HISS": "over 2.5", "r²SCAN": "over 2.5"}, "emitted_light_eV": {"HSE06": 4.33, "DD-r²SCAN": 4.77, "HISS": 5.0, "r²SCAN": 3.58}, "its_width_at_0_K_eV": {"HSE06": 0.51, "DD-r²SCAN": 0.52, "HISS": 0.53, "r²SCAN": 0.5}, "doubts_on_the_cross_section": "In HSE06 the capture releases over three times its relaxation energy, where one vibration gives far too little, and other routes usually take over. The coupling along the line is very weak, as it is where symmetry forbids it, so other vibrations, or a band just past the edge, may carry the capture.", "direct_multiphonon_cross_section_at_300_K_cm²": {"HSE06": "under 1e-24", "DD-r²SCAN": "under 1e-24", "HISS": "under 1e-24", "r²SCAN": "under 1e-24"}, "in_HSE06": {"coupling_eV_per_u½Å": 0.0033, "coupling_taken_at": "v_O–H_i(0)", "Sommerfeld_factor_at_300_K": 1.0}}, "agreement_between_methods": {"the_level_lies": {"in the gap's upper half": "HSE06, DD-r²SCAN, HISS and r²SCAN"}, "the_lower_barrier_on_the_curves_is": {"the electron's": "HSE06, DD-r²SCAN, HISS and r²SCAN"}, "the_electron's_capture_is": {"not inverted": "HSE06, DD-r²SCAN, HISS and r²SCAN"}, "the_hole's_capture_is": {"inverted": "HSE06, DD-r²SCAN, HISS and r²SCAN"}, "range_of_λ_among_the_hybrids_as_percent_of_its_mean": 10}, "atoms_in_HSE06": {"orbital_that_takes_the_carrier": "By Löwdin's projections at x = 0.5 and one k-point, which can make like atoms differ, it has 43% on Hf2 (mostly d), 12% on Hf4 (mostly d) and 6% on Hf5 (mostly d), and 6% on the half of the atoms that is furthest from the defect.", "bonds_and_near_distances_that_change_most_Å_from_+1_to_0": ["O9–Hf2 2.119 → 2.230", "O7–Hf6 2.243 → 2.140", "Hf1–Hf2 4.083 → 3.982", "Hf2–H1 2.175 → 2.088", "Hf3–Hf2 3.549 → 3.467", "Hf2–O8 2.120 → 2.196", "Hf4–O1 2.303 → 2.237", "Hf2–O6 2.031 → 2.094"], "shortest_distances_between_a_vacancy's_neighbours_Å": ["Hf–Hf 3.42 → 3.41 (3.31 in the perfect crystal)", "Hf–Hf 3.55 → 3.47 (3.41 in the perfect crystal)", "Hf–Hf 4.08 → 3.98 (3.91 in the perfect crystal)"], "columns": "atom | place at x = 0, in Å from the defect's middle | move to x = 1, in Å | moments at x = 0 and 1, in μB | Bader charges likewise", "nearest_atoms": ["H1 | 0.03 0.00 -0.02 | 0.03 0.06 -0.06 | 0.00 0.03 | -0.63 -0.67", "Hf1 | 1.78 -1.12 0.30 | -0.02 0.01 0.00 | 0.00 0.02 | 2.71 2.71", "Hf2 | -1.25 1.58 0.76 | 0.01 -0.11 0.00 | 0.00 0.40 | 2.74 2.42", "Hf3 | -0.78 -0.69 -1.93 | -0.01 0.01 0.00 | 0.00 0.03 | 2.73 2.72", "O1 | -2.20 0.48 -0.86 | -0.06 -0.01 -0.06 | 0.00 0.03 | -1.42 -1.43", "O2 | 0.94 -1.71 -1.55 | -0.01 0.01 0.00 | 0.00 0.00 | -1.36 -1.37", "O3 | -0.42 0.78 2.53 | -0.02 0.05 0.07 | 0.00 0.02 | -1.37 -1.38", "O4 | 0.39 0.85 -2.56 | 0.01 -0.01 -0.04 | 0.00 0.01 | -1.36 -1.37", "O5 | 0.49 -2.50 1.03 | 0.01 -0.02 -0.01 | 0.00 0.01 | -1.36 -1.36", "O6 | 0.53 2.53 0.95 | 0.02 0.00 0.03 | 0.00 0.01 | -1.36 -1.37", "O7 | -2.77 0.39 1.71 | -0.12 0.03 0.06 | 0.00 0.04 | -1.41 -1.44", "Hf4 | -3.42 -1.09 0.30 | 0.07 0.04 0.01 | 0.00 0.13 | 2.77 2.70", "O8 | -1.87 3.00 -0.68 | -0.01 -0.02 -0.01 | 0.00 0.01 | -1.41 -1.41", "Hf5 | -1.63 -0.66 3.34 | 0.00 0.01 -0.03 | 0.00 0.07 | 2.78 2.74", "O9 | -2.26 3.04 1.92 | -0.02 0.02 0.01 | 0.00 0.01 | -1.40 -1.40", "Hf6 | -3.87 1.94 2.92 | 0.01 0.01 0.01 | 0.00 0.02 | 2.77 2.77"]}, "curves_in_HSE06": {"columns": "x | Q in u½Å | the cell's energy in eV above its own minimum, of v_O–H_i(+1) | of v_O–H_i(0). Brackets mark a point that the curve leaves out, as one charge's electrons are changing their state there or before it, and a dash one that wasn't obtained.", "points": ["-1.97 | -4.62 | 2.601 | (2.916)", "-1.44 | -3.39 | 1.400 | (1.744)", "-0.94 | -2.22 | 0.600 | (0.967)", "-0.45 | -1.07 | 0.139 | (0.523)", "0.00 | 0.00 | 0.000 | (0.388)", "0.25 | 0.59 | 0.042 | 0.276", "0.50 | 1.17 | 0.169 | 0.131", "0.75 | 1.76 | 0.381 | 0.034", "1.00 | 2.35 | 0.678 | 0.000", "1.51 | 3.55 | 1.544 | 0.154", "2.00 | 4.69 | 2.706 | 0.611", "2.50 | 5.86 | 4.215 | 1.407", "3.01 | 7.08 | 6.124 | 2.605"]}, "host_crystal": {"primitive_cell_Å": ["5.1136 0.0000 -0.0068", "0.0000 5.1816 0.0000", "-0.8647 0.0000 5.2237"], "supercell_matrix": [[-1, 2, -1], [1, 2, 1], [2, -1, -1]], "nearest_image_Å": 12.4, "means_over_directions_in_r²SCAN": {"optical_permittivity": 4.55, "static_permittivity": 17.6, "mean_longitudinal_optical_phonon_meV": 83}, "masses_of_one_band_and_valley_in_HSE06": {"electron": {"density_of_states": 1.6, "harmonic_mean": 1.3}, "hole": {"density_of_states": 3.1, "harmonic_mean": 2.7}}}, "notes_on_the_results": {"notes_with_values_in_HSE06_unless_they_name_another_method": ["v_O–H_i(0) is never the lowest charge (a negative U), by at least 0.15 eV: +1 and -1 are equal at 5.14 eV from the valence band's edge, though their lowest states and its own aren't all on one kind of site."]}, "run_times": ["HSE06 relaxation and search for lower electronic states in our DFT code, 3 runs (144 atoms): 30 to 36 s each on one H100.", "HSE06 in our DFT code: both charges' relaxations, the points of both curves, and the searches for lower electronic states (144 atoms): 241 s on one H100.", "HSE06 relaxation of the perfect supercell, and band edges in the primitive cell, in our DFT code (144 atoms): 19 s on one H200.", "HSE06 electron–phonon couplings with the band edges in our DFT code (144 atoms): 108 s on one H100.", "DD-r²SCAN in our DFT code: both charges' relaxations, the points of both curves, and the searches for lower electronic states (144 atoms): 315 s on one H100.", "DD-r²SCAN relaxation of the perfect supercell, and band edges in the primitive cell, in our DFT code (144 atoms): 17 s on one H200.", "HISS in our DFT code: both charges' relaxations, the points of both curves, and the searches for lower electronic states (144 atoms): 293 s on one H100.", "HISS relaxation of the perfect supercell, and band edges in the primitive cell, in our DFT code (144 atoms): 49 s on one H200.", "r²SCAN in our DFT code: both charges' relaxations, the points of both curves, and the searches for lower electronic states (144 atoms): 1,231 s on 32 vCPUs (AMD EPYC 9755).", "r²SCAN relaxation of the perfect supercell, and band edges in the primitive cell, in our DFT code (144 atoms): 20 s on 32 vCPUs (AMD EPYC)."]}